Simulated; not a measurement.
{"material": "YPd₃ on 4H-SiC(000-1)", "family": "contacts to silicon carbide", "design": {"semiconductor": "4H-SiC", "face": "(000-1)", "contact": "YPd3"}, "name": "YPd₃ on 4H-SiC(000-1)", "semiconductor": "4H-SiC", "semiconductor_face": "(000-1)", "contact": "YPd3", "contact_structure": "relaxed from COD 1522384", "contact_space_group": "Pm-3m", "spin": "none, so any magnetic order is left out", "terminating_element": null, "segregated_element": null, "method": "Periodic cells of alternating semiconductor and contact, each with two interfaces and its own orientation of the contact, which takes the strain. The learned potential PET-MAD chose each cell's endings and arrangement. Our DFT code then relaxed all but the semiconductor's middle in r²SCAN (PAW, 480 eV). A barrier joins r²SCAN's Fermi level to the bulk's HSE06 band edges through the electrostatic potential in that middle, with spin–orbit coupling in the valence edge. It is the named face's, and the interface energy is the mean of that face's and the opposite one's. The interface energy is against the bulk semiconductor and the strained contact, whose strain energy is the learned potential's, at the chemical potentials given, which are in the middle of any range that is left free, and against the pure element for any added atoms. That with no reservoir has each cell at the potentials that favour it least, of those that the two crystals allow. A relaxation has settled once its forces are under 0.12 eV/Å and the next step promises under 0.03 eV, or once they are under 0.35 eV/Å and two steps have gained under 0.03 eV.", "check_against_measurements": {"summary": "This method failed its comparison with measurements on such contacts. Against 8 published barriers of cleanly laid or reacted contacts on bare 6H-SiC, it was 0.39 eV off (root mean square), and 0.18 eV too high on average. Seven more, on oxygen-covered 3C-SiC, were 0.71 eV too low. Over all 15, the difference between two contacts was 0.51 eV off, which is worse than the 0.41 eV of predicting none, and had the right sign in only 12 of 23 pairs that differ by 0.2 eV or more. Most compounds, and interface energies, are unchecked. The calculated gaps are 0.11 to 0.14 eV under the measured ones in Hara's thesis (Kyoto University). So these values are this method's, and aren't known to be a real contact's.", "properties": {}}, "notes": ["with one cell, the barrier is that of the arrangement found, and another search could give a different one", "on this polar face the barrier is rough, as the potential's slope in the semiconductor's middle is followed in a straight line to the face", "every interface is clean and at 0 K; the search lets the outer 3 to 4 Å of each crystal mix, which for a reactive metal can take up most or all of the contact, as that may be only 11 Å thick", "the search is short and can miss the lowest arrangement, and the barriers have no image lowering or band bending", "the k-mesh is shifted to leave out the zone's centre, so states at a band's very edge aren't sampled; a negative barrier means that the Fermi level lies in the band, and its size is rough", "VASP supplied the band edges' small steps from the k-mesh to the true extrema, and the spin–orbit shift", "the search could add or remove outer atoms, so the element that meets the contact needn't be the one that usually ends this face"], "electron_barrier_eV": 0.75, "hole_barrier_eV": 2.38, "hse06_band_gap_eV": 3.14, "interface_energy_J_per_m2": 1.26, "interface_energy_with_no_reservoir_J_per_m2": 1.6, "values_are": "means over the cells", "cells_without_a_result": 0, "barrier_standard_error_eV": 0.27, "barrier_standard_error_is": "from the 0.27 eV by which such a contact's cells usually scatter", "chemical_potentials_against_the_elements_eV": {"Si": -0.36, "C": -0.36, "Y": -1.81, "Pd": -0.6}, "cells": [{"contact_face": "(111)", "contact_strains_percent": [6.2, 6.2], "area_angstrom2": 32.8, "formula": "C32Pd18Si36Y6", "electron_barrier_eV": 0.75, "hole_barrier_eV": 2.38, "interface_energy_J_per_m2": 1.26, "rough_electron_barrier_at_the_opposite_face_eV": 1.4, "k_mesh": [6, 6, 1], "largest_force_eV_per_angstrom": 0.059, "relaxation_settled": true, "thickest_mixed_layer_angstrom": 0.0, "contact_atoms": 24, "contact_atoms_over_3.6_angstrom_from_the_semiconductors": 16, "structure_from_the_learned_potential": {"lattice_angstrom": [[6.152, 0.0, 0.0], [3.076, 5.327, 0.0], [-0.004, -1.792, 35.425]], "species": ["Y", "Pd", "Pd", "Pd", "Y", "Pd", "Pd", "Pd", "Si", "Si", "Si", "Si", "C", "C", "C", "C", "Si", "Si", "Si", "Si", "C", "C", "C", "C", "Si", "Si", "Si", "Si", "C", "C", "C", "C", "Si", "Si", "Si", "Si", "C", "C", "C", "C", "Si", "Si", "Si", "Si", "C", "C", "C", "C", "Si", "Si", "Si", "Si", "C", "C", "C", "C", "Si", "Si", "Si", "Si", "C", "C", "C", "C", "Si", "Si", "Si", "Si", "C", "C", "C", "C", "Si", "Si", "Si", "Si", "Pd", "Pd", "Pd", "Y", "Pd", "Pd", "Pd", "Y", "Pd", "Y", "Pd", "Pd", "Pd", "Y", "Pd", "Pd"], "cartesian_positions_angstrom": [[3.08, 1.781, -14.77], [4.532, 4.494, -14.804], [6.156, 1.68, -14.802], [7.783, 4.497, -14.801], [6.158, 3.555, -12.833], [1.561, 0.901, -12.383], [4.609, 0.897, -12.383], [3.085, 3.54, -12.383], [3.077, 5.332, -10.436], [4.554, 2.634, -10.43], [1.602, 2.631, -10.428], [3.077, 0.075, -10.428], [6.152, 3.554, -9.914], [3.077, 3.562, -9.725], [4.62, 0.889, -9.726], [1.533, 0.888, -9.724], [6.152, 3.555, -7.921], [3.076, 3.555, -7.847], [4.614, 0.891, -7.847], [1.538, 0.891, -7.846], [4.623, 4.437, -7.262], [6.151, 1.789, -7.262], [7.68, 4.437, -7.262], [3.076, 1.779, -7.243], [3.077, 1.777, -5.346], [4.619, 4.438, -5.354], [6.152, 1.784, -5.354], [7.685, 4.438, -5.354], [4.616, 0.888, -4.728], [6.152, 3.553, -4.721], [1.537, 0.888, -4.728], [3.076, 3.555, -4.727], [4.614, 0.888, -2.832], [6.152, 3.552, -2.832], [1.538, 0.888, -2.832], [3.076, 3.552, -2.832], [0.0, 0.0, -2.209], [7.69, 2.664, -2.209], [6.152, 5.327, -2.209], [4.614, 2.664, -2.209], [0.0, 0.0, -0.315], [7.69, 2.664, -0.315], [6.152, 5.327, -0.315], [4.614, 2.664, -0.315], [4.614, 0.888, 0.315], [6.152, 3.552, 0.315], [1.538, 0.888, 0.315], [3.076, 3.552, 0.315], [4.614, 0.888, 2.203], [6.152, 3.552, 2.203], [1.538, 0.888, 2.203], [3.076, 3.552, 2.203], [3.076, 1.776, 2.826], [4.614, 4.44, 2.826], [6.152, 1.776, 2.826], [7.69, 4.44, 2.826], [3.076, 1.772, 4.711], [4.616, 4.441, 4.711], [6.152, 1.775, 4.724], [7.686, 4.441, 4.711], [4.609, 0.884, 5.366], [6.151, 3.556, 5.366], [1.542, 0.884, 5.366], [3.076, 3.551, 5.33], [3.075, 3.55, 7.19], [6.151, 3.557, 7.25], [1.544, 0.881, 7.252], [4.606, 0.882, 7.251], [3.075, 5.318, 7.85], [4.606, 2.665, 7.85], [1.543, 2.665, 7.85], [3.075, -0.003, 7.932], [4.442, 2.772, 9.712], [1.716, 2.771, 9.712], [3.08, 5.12, 9.712], [6.155, 5.319, 9.848], [4.695, 0.936, 11.297], [1.461, 0.935, 11.296], [6.155, 3.451, 11.304], [3.077, 3.548, 12.069], [4.75, 2.583, 13.898], [6.154, 0.152, 13.898], [7.553, 2.583, 13.897], [3.077, -0.002, 13.814], [7.658, 4.452, 16.07], [6.152, 1.77, 16.268], [4.65, 4.456, 16.072], [3.075, 1.732, 16.072], [1.575, 0.861, 18.408], [3.079, 3.544, 18.267], [4.578, 0.859, 18.407], [6.154, 3.584, 18.409]]}, "structure_relaxed_in_r2scan": {"lattice_angstrom": [[6.152, 0.0, 0.0], [3.076, 5.327, 0.0], [0.001, -1.779, 35.418]], "species": ["Y", "Pd", "Pd", "Pd", "Y", "Pd", "Pd", "Pd", "Si", "Si", "Si", "Si", "C", "C", "C", "C", "Si", "Si", "Si", "Si", "C", "C", "C", "C", "Si", "Si", "Si", "Si", "C", "C", "C", "C", "Si", "Si", "Si", "Si", "C", "C", "C", "C", "Si", "Si", "Si", "Si", "C", "C", "C", "C", "Si", "Si", "Si", "Si", "C", "C", "C", "C", "Si", "Si", "Si", "Si", "C", "C", "C", "C", "Si", "Si", "Si", "Si", "C", "C", "C", "C", "Si", "Si", "Si", "Si", "Pd", "Pd", "Pd", "Y", "Pd", "Pd", "Pd", "Y", "Pd", "Y", "Pd", "Pd", "Pd", "Y", "Pd", "Pd"], "cartesian_positions_angstrom": [[3.079, 1.777, -14.777], [4.552, 4.481, -14.812], [6.157, 1.701, -14.812], [7.76, 4.48, -14.812], [6.156, 3.554, -12.785], [1.547, 0.892, -12.412], [4.623, 0.891, -12.415], [3.084, 3.556, -12.415], [3.076, 5.328, -10.425], [4.564, 2.635, -10.428], [1.59, 2.634, -10.428], [3.076, 0.06, -10.428], [6.153, 3.552, -9.878], [3.076, 3.56, -9.721], [4.621, 0.885, -9.721], [1.53, 0.883, -9.72], [6.153, 3.552, -7.927], [3.077, 3.554, -7.852], [4.616, 0.888, -7.852], [1.536, 0.887, -7.851], [4.623, 4.435, -7.25], [6.152, 1.787, -7.25], [7.682, 4.435, -7.25], [3.076, 1.776, -7.237], [3.076, 1.776, -5.347], [4.62, 4.436, -5.354], [6.152, 1.783, -5.354], [7.684, 4.437, -5.354], [4.615, 0.887, -4.72], [6.152, 3.552, -4.714], [1.537, 0.887, -4.72], [3.076, 3.553, -4.72], [4.614, 0.888, -2.832], [6.152, 3.552, -2.832], [1.538, 0.888, -2.832], [3.076, 3.552, -2.832], [0.0, 0.0, -2.209], [7.69, 2.664, -2.209], [6.152, 5.327, -2.209], [4.614, 2.664, -2.209], [0.0, 0.0, -0.315], [7.69, 2.664, -0.315], [6.152, 5.327, -0.315], [4.614, 2.664, -0.315], [4.614, 0.888, 0.315], [6.152, 3.552, 0.315], [1.538, 0.888, 0.315], [3.076, 3.552, 0.315], [4.614, 0.888, 2.203], [6.152, 3.552, 2.203], [1.538, 0.888, 2.203], [3.076, 3.552, 2.203], [3.076, 1.776, 2.826], [4.614, 4.44, 2.826], [6.152, 1.776, 2.826], [7.69, 4.44, 2.826], [3.076, 1.772, 4.716], [4.616, 4.44, 4.715], [6.151, 1.775, 4.728], [7.686, 4.442, 4.716], [4.61, 0.885, 5.366], [6.151, 3.556, 5.361], [1.542, 0.885, 5.361], [3.074, 3.55, 5.331], [3.073, 3.549, 7.198], [6.149, 3.56, 7.252], [1.544, 0.88, 7.252], [4.606, 0.883, 7.261], [3.076, 5.316, 7.847], [4.605, 2.669, 7.847], [1.539, 2.664, 7.85], [3.074, -0.002, 7.928], [4.476, 2.792, 9.709], [1.658, 2.732, 9.716], [3.119, 5.142, 9.71], [6.125, 5.311, 9.844], [4.688, 0.93, 11.243], [1.463, 0.939, 11.3], [6.159, 3.459, 11.3], [3.069, 3.546, 12.041], [4.757, 2.587, 13.87], [6.159, 0.159, 13.87], [7.557, 2.584, 13.879], [3.085, 0.003, 13.865], [7.691, 4.446, 16.061], [6.157, 1.775, 16.266], [4.626, 4.443, 16.063], [3.085, 1.769, 16.061], [1.576, 0.866, 18.387], [3.08, 3.55, 18.292], [4.589, 0.87, 18.388], [6.155, 3.59, 18.387]]}}], "notes_on_the_results": {"notes": ["the search could add or remove atoms at the chemical potentials given, as if from a reservoir, and the interface energy includes what that gained; had the two crystals been their only source, with pure elements left over, the same cells would give 1.60 J/m², or less if those elements reacted in turn"]}, "run_times": ["structure search with the learned potential PET-MAD (92 atoms): 673 s on 16 vCPUs (Intel Xeon).", "r²SCAN relaxation in our DFT code (92 atoms): 163 s on 16 vCPUs (AMD EPYC).", "r²SCAN single point in our DFT code (92 atoms): 160 s on 16 vCPUs (AMD EPYC)."]}